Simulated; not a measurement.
{"formula": "Sr7CaMn3Ti5O24", "space_group": "Cm", "property": "Bader charges", "method": {"name": "r²SCAN+U (U = 1.7 eV on Mn and 1.4 eV on Ti), with Bader's analysis of the density", "program": "our DFT code", "known_error": "In our tests on over 100 crystals, our DFT code's and VASP's mean charges of an element differed by 0.01 e in the median, and by about 0.3 e at most, in perchlorates, where our DFT code's match a calculation with all the electrons."}, "notes": ["Sites are numbered by element in the order of the structure's list, and are given only where an element's atoms differ by 0.05 e or more.", "A Bader charge is not an oxidation state: in a salt it's usually smaller, and in an alloy it also counts how the atoms share the space.", "Our own script averages the atoms' charges, and gives any maximum of the density on a bond between two like atoms of a non-metal or metalloid to those atoms.", "The remaining notes are on the crystal's structure and ground state.", "In our tests on oxides, the gap in r²SCAN with a U missed measured ones by 0.5 eV on average, and was about as often too wide as too narrow.", "r²SCAN+U can choose the wrong magnetic order, or give one to a crystal that really has none."], "values": {"mean_charges_e": {"Sr": 1.62, "Ca": 1.64, "Mn": 2.02, "Ti": 2.37, "O": -1.29}, "charges_of_unlike_sites_e": {"O1": -1.28, "O2": -1.27, "O3": -1.33, "O4": -1.32, "O5": -1.27, "O6": -1.32, "O7": -1.24, "O8": -1.33, "O9": -1.33, "O10": -1.32, "O11": -1.28, "O12": -1.23, "O13": -1.27, "O14": -1.28}, "mean_basin_volumes_Å3": {"Sr": 15.1, "Ca": 11.9, "Mn": 6.6, "Ti": 6.6, "O": 12.1}}, "structure": {"cell": {"a": 10.941, "b": 10.918, "c": 7.707, "beta": 90.02}, "sites": [["Sr", "2a", 0, 0, 0], ["Sr", "2a", -0.0009, 0, 0.4917], ["Sr", "2a", 0.4951, 0, 0.4925], ["Sr", "4b", 0.2473, 0.2485, -0.0001], ["Sr", "4b", 0.2464, 0.2488, 0.4918], ["Ca", "2a", 0.4921, 0, 0.0075], ["Mn", "2a", 0.2475, 0, 0.2455], ["Mn", "4b", 0.4969, 0.2492, 0.2454], ["Ti", "2a", 0.2476, 0, 0.7474], ["Ti", "2a", 0.7456, 0, 0.2455], ["Ti", "2a", 0.7456, 0, 0.747], ["Ti", "4b", 0.497, 0.2489, 0.7476], ["O", "2a", 0.2579, 0, 0.4901], ["O", "2a", 0.2378, 0, 1.001], ["O", "2a", 0.7238, 0, 0.9967], ["O", "2a", 0.7628, 0, 0.4934], ["O", "4b", 0.1196, 0.3731, 0.2622], ["O", "4b", 0.1226, 0.3741, 0.7265], ["O", "4b", 0.1231, 0.125, 0.2562], ["O", "4b", 0.1231, 0.1251, 0.7368], ["O", "4b", 0.3725, 0.3747, 0.7638], ["O", "4b", 0.3738, 0.1233, 0.7583], ["O", "4b", 0.3738, 0.3727, 0.2273], ["O", "4b", 0.3748, 0.1223, 0.2289], ["O", "4b", 0.511, 0.2437, 1.0004], ["O", "4b", 0.4829, 0.253, 0.4901]], "relaxed_in": "r²SCAN+U (U = 1.7 eV on Mn and 1.4 eV on Ti)", "starting_structure": "a calculated one from the Materials Project"}, "ground_state": {"method": "r²SCAN+U", "program": "our DFT code", "energy_above_hull_meV_per_atom": 18, "magnetic_order": "antiferromagnetic"}, "run_times": {"this_property": ["Our DFT code, r²SCAN+U single point with Bader charges (80 atoms, 48 k-points, spin-polarised): 4.4 min on 16 vCPUs (AMD EPYC)."]}}